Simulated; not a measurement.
{"formula": "YSbTe", "space_group": "Pnma", "property": "band gap", "method": {"name": "HSE06, without phonons or spin–orbit coupling, but for the values that name the coupling", "program": "our DFT code", "known_error": "In our tests on 27 semiconductors to which it gave under 1 eV, HSE06 missed the measured gap by 0.2 eV on average."}, "notes": ["HSE06's band edges were sought on its k-mesh, at points where the ground state's bands lie at or near their edges, and where its own levels pointed to a narrower gap. So a place that symmetry doesn't fix is usually taken from those bands, and is only rough.", "The change that spin–orbit coupling makes to the gap is from HSE06 made self-consistent with it.", "In our tests on 16 gaps under 4 eV, HSE06 with the coupling was 0.2 eV narrower than measured on average, and it can be 1 eV narrower in an ionic crystal.", "Coordinates of k are in the reciprocal axes of the conventional cell."], "values": {"band_gap_eV": 0.47, "gap_type": "indirect", "valence_top_at": "near k = (0.33, 0, 0)", "conduction_bottom_at": "Γ", "least_direct_gap_eV": 1.02, "least_direct_gap_at": "near k = (0.18, 0, 0.09)", "band_gap_with_spin_orbit_eV": 0.41, "least_direct_gap_with_spin_orbit_eV": 0.96}, "structure": {"cell": {"a": 7.82, "b": 4.211, "c": 10.244}, "sites": [["Y", "4c", 0.2237, 0.25, 0.1603], ["Sb", "4c", 0.1122, 0.25, 0.457], ["Te", "4c", 0.0782, 0.25, 0.8474]], "relaxed_in": "r²SCAN+rVV10", "starting_structure": "a calculated one from the Alexandria database"}, "ground_state": {"method": "r²SCAN+rVV10", "program": "our DFT code", "energy_above_hull_meV_per_atom": 33, "band_gap_eV": 0.31, "band_gap_with_spin_orbit_eV": 0.26, "magnetic_order": "none"}, "repeats": [{"of": "relaxation and ground state", "report": ["VASP relaxed YSbTe again in r²SCAN+rVV10, from our DFT code's structure but with its own starting spins, with VASP's own PAW files and energies of the elements. Our DFT code's values are in brackets.", "It has space group Pnma, with a = 7.826 Å (7.820 Å), b = 4.217 Å (4.211 Å), c = 10.254 Å (10.244 Å), and no atom shifted by more than 0.003 Å within the cell.", "Formation energy: −1.272 eV per atom (−1.277).", "Volume: 28.20 Å³ per atom (28.11).", "Gap in HSE06: 0.49 eV (0.47).", "Gap in r²SCAN+rVV10: 0.33 eV (0.31).", "For the gap, VASP ran HSE06 on a coarse k-mesh. Its gap is corrected by the change in our DFT code's from that mesh to the ground state's, which is −0.03 eV."], "run_times": {"this_calculation": ["The learned potential PET-OMat, finite-difference Hessian to precondition DFT's relaxation (12 atoms): 10 s on 4 vCPUs (AMD EPYC).", "Our DFT code, HSE06 single point with band energies (12 atoms, 6 k-points, bands at 3 k-points): 11 s on 16 vCPUs (AMD EPYC)."]}}], "notes_on_the_results": {"notes": ["At their nearest, the two edges' k-points lie 0.27 Å⁻¹ apart.", "The remaining notes are on the crystal's structure and ground state.", "The crystal lies 33 meV per atom above another structure of this formula, one built by analogy with a form of LaSbTe, in space group Pnma too but with its atoms arranged differently."]}, "run_times": {"this_property": ["Our DFT code, HSE06 single point with band energies (12 atoms, 72 k-points, bands at 6 k-points): 37 s on 32 vCPUs (AMD EPYC).", "Our DFT code, HSE06 single point with band energies (12 atoms, 18 k-points, bands at 1 k-point): 15 s on 16 vCPUs (AMD EPYC).", "Our DFT code, HSE06+SOC single point with band energies (12 atoms, 18 k-points, bands at 1 k-point): 74 s on 32 vCPUs (AMD EPYC).", "Together these used 63 vCPU-minutes."]}}